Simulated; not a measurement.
{"formula": "La2MnAlS6", "space_group": "P2_1/c", "property": "effective masses", "method": {"name": "r²SCAN without spin–orbit coupling or phonons, as the bare bands' conductivity masses, averaged over each edge's carriers at 300 K", "program": "The DFT code and BoltzTraP2 26.3.1", "known_error": "We have no test on magnets or on bands as narrow as its electrons', whose masses depend strongly on the functional, and whose real carriers often hop as small polarons."}, "notes": ["A carrier's mass is the harmonic mean over directions.", "The distance to the next band is the least at one k-point, among the states within 0.1 eV of the edge.", "The masses are averaged over magnetic domains.", "The moments are held in their order, which a real crystal may have lost at 300 K. Another order, even of nearly the same energy, can halve or double a heavy mass.", "The remaining notes are on the crystal's structure and ground state.", "r²SCAN can choose the wrong magnetic order, or give one to a crystal that really has none."], "caution": "The crystal's structure or ground state is in some doubt; see the notes after the results.", "values": {"electron_mass_mₑ": 6.5, "electron_masses_by_direction_mₑ": {"at 14° from [10−1]": 4.1, "at 22° from [101]": 8.1, "along b": 10}, "electron_density_of_states_mass_mₑ": 6.0, "effective_density_of_conduction_states_at_300_K_per_cm3": 3.7e+20, "distance_to_the_next_conduction_band_of_its_spin_eV": 0.0, "hole_mass_mₑ": 0.73, "hole_masses_by_direction_mₑ": {"at 7° from the normal to the ab plane": 0.38, "at 7° from a": 1.3, "along b": 1.4}, "hole_density_of_states_mass_mₑ": 0.77, "effective_density_of_valence_states_at_300_K_per_cm3": 1.7e+19, "distance_to_the_next_valence_band_of_its_spin_eV": 0.07}, "structure": {"cell": {"a": 6.356, "b": 7.217, "c": 11.149, "beta": 124.33}, "sites": [["La", "4e", 0.2878, 0.1052, 0.7508], ["Mn", "2a", 0, 0, 0], ["Al", "2d", 0.5, 0, 0.5], ["S", "4e", 0.1478, 0.009, 0.2477], ["S", "4e", 0.2437, 0.6711, 0.0461], ["S", "4e", 0.3554, 0.1803, 0.0462]], "relaxed_in": "r²SCAN", "starting_structure": "a calculated one from the Alexandria database"}, "ground_state": {"method": "r²SCAN", "program": "dft", "energy_above_hull_meV_per_atom": 52, "magnetic_order": "antiferromagnetic"}, "notes_on_the_results": {"notes": ["The magnetic cell is twice as large as the crystal's primitive cell. That folds the bands, so the next band can be the same one, brought from another wavevector.", "The remaining notes are on the crystal's structure and ground state.", "Without a U, the gap in r²SCAN of a compound with moments on an open d shell can be several times too narrow."]}, "run_times": {"this_property": ["r²SCAN single point with band energies, 10 runs (40 atoms, 48 k-points, spin-polarised): from 47 s (bands at 1 k-point) to 4.8 min (bands at 147 k-points) on 16 vCPUs (AMD EPYC), summing to 31 min.", "BoltzTraP2, band interpolation and Boltzmann transport (40 atoms, 16 bands, 573 irreducible k-points): 31 s on 4 vCPUs (Intel Xeon).", "Together these used 8.2 vCPU-hours."]}}